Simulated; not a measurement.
{"formula": "SrThN2", "space_group": "P6_3/mmc", "property": "effective masses", "method": {"name": "r²SCAN without spin–orbit coupling or phonons, as the bare bands' conductivity masses, averaged over each edge's carriers at 300 K", "program": "The DFT code and BoltzTraP2 26.3.1", "known_error": "We have no test on the bands of thorium, whose masses depend strongly on the functional."}, "notes": ["A carrier's mass is the harmonic mean over directions.", "The distance to the next band is the least at one k-point, among the states within 0.1 eV of the edge.", "In reality an actinide's 5f bands are much changed by spin–orbit coupling and by correlation, which are left out, so the figures for any edge that is made of them are only a rough guide.", "The remaining notes are on the crystal's structure and ground state.", "The gap in r²SCAN is typically 20 to 30% too narrow, by our tests.", "With spin–orbit coupling a gap in r²SCAN is usually too narrow, so it needn't be nearer the real one than the gap without."], "structure": {"cell": {"a": 3.707, "c": 12.281}, "sites": [["Sr", "2c", "1/3", "2/3", 0.25], ["Th", "2a", 0, 0, 0], ["N", "4f", "1/3", "2/3", 0.6046]], "relaxed_in": "r²SCAN", "starting_structure": "a calculated one from the Alexandria database"}, "values": {"electron_mass_mₑ": 0.54, "electron_masses_by_direction_mₑ": {"in the ab plane": 0.64, "along c": 0.42}, "electron_density_of_states_mass_mₑ": 1.2, "effective_density_of_conduction_states_at_300_K_per_cm3": 3.4e+19, "conduction_bottom_at": "M", "distance_to_the_next_conduction_band_eV": 1.06, "hole_mass_mₑ": 0.87, "hole_masses_by_direction_mₑ": {"in the ab plane": 0.79, "along c": 1.1}, "hole_density_of_states_mass_mₑ": 1.3, "effective_density_of_valence_states_at_300_K_per_cm3": 3.8e+19, "valence_top_at": "K", "distance_to_the_next_valence_band_eV": 0.3}, "ground_state": {"method": "r²SCAN", "program": "dft", "energy_above_hull_meV_per_atom": 21, "magnetic_order": "none"}, "notes_on_the_results": {"notes": ["The remaining notes are on the crystal's structure and ground state.", "The crystal lies 21 meV per atom above another structure of this formula, one built by analogy with a form of SrCeN₂, in space group R-3m."]}, "run_times": {"this_property": ["r²SCAN single point with band energies, 4 runs (8 atoms, 72 k-points): from 7 s (bands at 12 k-points) to 21 s (bands at 135 k-points) on 4 vCPUs (Intel Xeon), summing to 57 s.", "r²SCAN single point with band energies, 2 runs (8 atoms, 72 k-points, bands at 320 k-points): 6 to 8 s each on 16 vCPUs (Intel Xeon).", "BoltzTraP2, band interpolation and Boltzmann transport (8 atoms, 5 bands, 302 irreducible k-points): 30 s on 4 vCPUs (Intel Xeon).", "Together these used 9.5 vCPU-minutes."]}}